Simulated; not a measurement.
{"formula": "BaAg2MnBr8", "space_group": "P-1", "property": "band gap", "method": {"name": "HSE06, without phonons or spin–orbit coupling", "program": "dft", "known_error": "We have no test on such magnets, and in our tests on 44 magnetic insulators of 3d metals HSE06 missed the measured gap by 0.7 eV on average."}, "notes": ["Whether the gap is direct is judged in the zone of the magnetic cell, which is twice as large as the crystal's primitive cell and folds its bands.", "HSE06 can hold up moments and open a false gap in a compound that is really a metal, as many with one d electron or a mixed valence are.", "The remaining notes are on the crystal's structure and ground state.", "r²SCAN+U+rVV10 can choose the wrong magnetic order, or give one to a crystal that really has none."], "caution": "The crystal's structure or ground state is in some doubt; see the notes after the results.", "values": {"band_gap_eV": 0.97, "gap_type": "indirect", "least_direct_gap_eV": 1.04, "sizes_of_the_largest_moments_within_atomic_spheres_μB": {"Mn": 4.53, "Ag": 0.3, "Br": 0.14}}, "structure": {"cell": {"a": 6.278, "b": 6.798, "c": 8.986, "alpha": 90.13, "beta": 96.72, "gamma": 109.45}, "sites": [["Ag", "2i", -0.0312, 0.5034, 0.2757], ["Ba", "1a", 0, 0, 0], ["Mn", "1b", 0, 0, 0.5], ["Br", "2i", 0.2607, 0.7681, 0.4754], ["Br", "2i", 0.2337, 0.2737, 0.3062], ["Br", "2i", 0.2698, 0.2458, 0.7312], ["Br", "2i", 0.2945, 0.7011, 0.9599]], "relaxed_in": "r²SCAN+U+rVV10 (U = 1.7 eV on Mn)", "starting_structure": "a calculated one from the Alexandria database"}, "ground_state": {"method": "r²SCAN+U+rVV10", "program": "dft", "energy_above_hull_meV_per_atom": 63, "band_gap_eV": 0.26, "magnetic_order": "antiferromagnetic"}, "notes_on_the_results": {"notes": ["The remaining notes are on the crystal's structure and ground state.", "The crystal's relaxation moved far from the starting structure."]}, "run_times": {"this_property": ["HSE06 single point with band energies, 4 runs (24 atoms, 12 k-points, spin-polarised): from 75 s (bands at 10 k-points) to 2.0 min (bands at 15 k-points) on 32 vCPUs (Intel Xeon), summing to 6.3 min.", "PBEsol+U single point, 2 runs (24 atoms, 4 k-points, spin-polarised): 21 s each on 4 vCPUs (Intel Xeon).", "PBEsol+U search for the lowest filling of the orbitals (24 atoms, 4 k-points, spin-polarised, light settings): 33 s on 4 vCPUs (Intel Xeon).", "Together these used 3.4 vCPU-hours."]}}